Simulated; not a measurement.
{"formula": "Ca2InN", "space_group": "Cmcm", "property": "surface energy and work function", "of": {"face": "(0 1 0)", "terminations": ["half a plane of In, with In at 1.55 Å beneath it as cut", "half a plane of In, with Ca at 1.69 Å beneath it as cut"]}, "method": {"name": "r²SCAN on a slab", "program": "dft", "known_error": "In our r²SCAN tests, work functions were 0.2 eV too low on average and up to 0.7 (37 faces of 16 crystals), and five elements' mean surface energies within 21% of measurement; compounds' are untested."}, "notes": ["The surface stress is rough: in our test on one face of a metal, it went from 0.8 to 1.9 N/m with the mesh and the thickness.", "The cut leaves half of one plane on each side, and a face that ends in a whole plane can have very different values.", "The cut breaks 31.7 Ca–In (3.48 to 3.68 Å) and 5.8 In–In (2.93 Å) bonds per nm², for the two new faces together.", "The slab's two sides differ, so its energy and stress are their means, and any pair of numbers is in the order of the terminations.", "The slab is bare and stoichiometric. A learned potential (PET-OMat) chose its cut and starting positions, from which r²SCAN relaxed it, with its middle held. A reconstruction may have been missed, and no other thickness was tried."], "values": {"mean_surface_energy_J_per_m2": 1.03, "work_function_eV": [4.25, 3.97], "mean_tensile_surface_stress_averaged_over_directions_N_per_m": 0.2, "outer_atoms_move_out_from_slab_middle_A": [{"In": -0.19}, {"In": -0.06}]}, "structure": {"cell": {"a": 3.484, "b": 20.298, "c": 4.972}, "sites": [["Ca", "4c", 0, 0.1217, 0.25], ["Ca", "4c", 0, 0.281, 0.25], ["In", "4c", 0, 0.4617, 0.25], ["N", "4c", 0, 0.6995, 0.25]], "relaxed_in": "r²SCAN", "starting_structure": "a measured one from the Crystallography Open Database", "slab": {"atoms": 32, "thickness_A": 20.3, "surface_cell": {"a": 3.48, "b": 9.94, "gamma": 90.0}}}, "ground_state": {"method": "r²SCAN", "program": "dft", "energy_above_hull_meV_per_atom": 0, "magnetic_order": "none"}, "notes_on_the_results": {"notes": ["Another cut of this face gives 0.95 J/m², as the mean of its two sides."]}, "run_times": {"this_property": ["The learned potential PET-OMat, first guess at the structure, which DFT may not use (8 atoms): 12 s on 4 vCPUs (Intel Xeon).", "The learned potential PET-OMat, screening and relaxations of candidate slabs, 4 runs (at most 112 atoms): from 33 s (1 face) to 3.3 min (14 faces) on 16 vCPUs (AMD EPYC), summing to 5.1 min.", "r²SCAN relaxation in a fixed cell, 5 runs (cell with vacuum): from 21 s (16 atoms, 88 k-points, 4 steps) to 74 s (32 atoms, 44 k-points, 5 steps) on 16 vCPUs (AMD EPYC), summing to 3.9 min.", "r²SCAN single point, 9 runs: from 19 s (8 atoms, 1,344 k-points) to 89 s (32 atoms, 96 k-points, cell with vacuum) on 16 vCPUs (AMD EPYC), summing to 5.9 min.", "Together these used 4.0 vCPU-hours.", "These runs were for 5 cuts of its faces together."]}}